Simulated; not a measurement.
{"formula": "LiFeAs2O7", "space_group": "C2", "property": "lattice thermal conductivity", "of": {"temperature_K": 300}, "method": {"name": "the phonons' Boltzmann equation by relaxation times, with three-phonon and isotope scattering but none by spins, and wave-like tunnelling between branches, on forces from r²SCAN+U", "program": "The DFT code and phono3py 4.13, with our own scripts for the force constants", "known_error": "In our tests near 300 K, some in PBEsol, crystals that were too anharmonic for this method or had imaginary modes came out at 0.3 to 4 times the measured value."}, "notes": ["The crystal is taken as perfectly ordered, and any mixing of its elements on one kind of site, as in a solid solution, would usually lower the conductivity, and greatly if their masses differ widely.", "The forces are those of the antiferromagnetic state that was calculated, at 0 K. Heat that the spins carry is left out, and so is their scattering of phonons. That scattering would lower the lattice's part, above all where the spins are disordered. In our test at 300 K, MnF₂, MnO and MnTe, and NiO and Fe₂O₃ with a U, came out at 0.7 to 1.4 times their measured conductivities, but Cr₂O₃ at 3.4 times.", "An element's sites are numbered in the order in which the structure lists them.", "Wavevectors q are in the reciprocal axes of the conventional cell.", "The remaining notes are on the crystal's structure and ground state.", "In our tests on oxides, the gap in r²SCAN with a U missed measured ones by 0.5 eV on average, and was about as often too wide as too narrow.", "r²SCAN+U can choose the wrong magnetic order, or give one to a crystal that really has none."], "caution": "Some of these results are doubtful; see the notes after them.", "values": {"conductivity_W_per_m_K": null}, "structure": {"cell": {"a": 6.698, "b": 8.316, "c": 4.759, "beta": 104.14}, "sites": [["Li", "2a", 0, 0, 0], ["Fe", "2a", 0, 0.6231, 0], ["As", "4c", 0.2164, 0.2864, 0.4078], ["O", "2b", 0, 0.2065, 0.5], ["O", "4c", 0.1073, 0.8063, 0.2759], ["O", "4c", 0.169, 0.4666, 0.2564], ["O", "4c", 0.251, 0.6429, 0.8251]], "relaxed_in": "r²SCAN+U (U = 2.5 eV on Fe)", "starting_structure": "a calculated one from the Materials Project"}, "ground_state": {"method": "r²SCAN+U", "program": "dft", "energy_above_hull_meV_per_atom": 0, "magnetic_order": "antiferromagnetic"}, "notes_on_the_results": {"notes": ["The conductivity isn't settled, since the fitted force constants give imaginary phonons, among them a long sound wave of 18i cm⁻¹ at q = (0, 1/6, 0) (in the Brillouin zone of C2), with 42% of its kinetic energy on O (15% on O3 and 11% on O2), 26% on Li and 22% on As, so the crystal may be unstable at 0 K in this method, though the error from the fit or the k-points can be as large in a soft mode.", "With the imaginary modes simply left out, phono3py gives 2.1 W/(m K) at 300 K, as a mean over directions, with principal values from 1.7 to 2.7. That is by relaxation times and tunnelling, and without four-phonon scattering. It may be far off, and counts as no value. In our test in DFT, five real crystals with modes of up to 110i cm⁻¹ came out at 0.3 to 1.9 times their measured conductivities.", "In its harmonic spectrum, by frozen waves, a mode at Γ or on the zone's boundary is too soft, beside the calculation's noise, to be sure of its frequency or that it's real."]}, "run_times": {"this_property": ["Drawing of randomly displaced supercells: 3 s on 4 vCPUs (AMD EPYC).", "r²SCAN+U single point, 74 runs (spin-polarised): from 8 s (66 atoms, 4 k-points) to 53 s (110 atoms, 2×2×2 k-mesh) on 16 vCPUs (AMD EPYC), summing to 32 min.", "PBEsol+U single point (22 atoms, 45 k-points, spin-polarised): 19 s on 4 vCPUs (AMD EPYC).", "PBEsol+U single point (22 atoms, 144 k-points, spin-polarised): 16 s on 16 vCPUs (AMD EPYC).", "PBEsol+U relaxation (22 atoms, 45 k-points, spin-polarised, 6 steps): 16 s on 16 vCPUs (AMD EPYC).", "PBEsol+U single point with band energies, 3 runs (22 atoms, 144 k-points, spin-polarised): from 22 s (bands at 45 k-points) to 34 s (bands at 75 k-points) on 16 vCPUs (AMD EPYC), summing to 78 s.", "PBEsol+U DFPT permittivity and Born charges with their ground state (22 atoms, 75 k-points, further k-points of its own for the field's response, spin-polarised): 48 s on 16 vCPUs (AMD EPYC).", "phono3py, harmonic phonons, after a fit of force constants to given forces (11 atoms, 770 q-points): 2.6 min on 16 vCPUs (AMD EPYC).", "phono3py, phonon Boltzmann transport by relaxation times with three-phonon scattering, after a fit of force constants to given forces (11 atoms, 770 q-points): 4.5 min on 16 vCPUs (AMD EPYC).", "Together these used 11 vCPU-hours."]}}